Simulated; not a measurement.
{"conductor": "TiSi2 (C54)", "space_group": "Fddd", "boundary": "(011) twin boundary", "disorientation_deg": 88, "guest": "B as an interstitial", "series": ["The resistance that guests add to the (011) twin boundary of TiSi2 (C54)", "The resistance that B adds to conductors' grain boundaries"], "method": "Landauer transmission at zero bias between two semi-infinite perfect crystals, from plane-wave PAW DFT in our DFT code, in r²SCAN, PBEsol and LAK (the meta-GGA of Lebeda, Aschebrock and Kümmel), all on one structure. The junction's potential comes from a slab of 97 atoms, with about 15 Å or more of each crystal, k-points that span 38 Å or more, a Gaussian smearing of 0.1 eV and no search for lower electronic states. Each crystal's potential comes from a bulk run of its own. The plane waves fade out smoothly around 360 eV in r²SCAN, 330 eV in PBEsol and 570 eV in LAK. The conductance per area, G, is averaged over the electrons' energies at 300 K, with the atoms at rest, and is summed over 1,313 inequivalent k-points in r²SCAN, which the program refined. With G₁ and G₂ the perfect crystals' ballistic conductances, the specific resistance is 1/G − (1/G₁ + 1/G₂)/2, a formula that takes the arriving electrons' directions to be randomised. 1 fΩ m² is 10⁻¹⁵ Ω m². Those sizes and methods are of the cell with 3.53 guests per nm². The clean boundary has the same cutoffs, in its own repeat.", "structure_found_by": "The clean boundary is flat, ordered and at 0 K. 1,394 trials on interatomic potentials, ranked by the learned potential PET-MAD, proposed its forms, at the crystal's own composition. r²SCAN relaxed the best in a periodic bicrystal, whose boundaries are about 12 Å apart, and this is the lowest that ended soundly, or the simplest that ties with it. It was then set between two perfect crystals at r²SCAN's lattice, which were held at the offset of that bicrystal's grains, and r²SCAN relaxed the 19 Å between them again, in a slab with about 7 Å or more of each. At 0.88 guests per nm², a learned potential proposed the guest's sites, r²SCAN relaxed 4 of them, and the lowest sound one was taken. Each denser cell starts from that site in a smaller repeat, with no new search, so it needn't be the lowest form at its coverage, and whether it would form wasn't calculated. Every cell was relaxed as a bicrystal with guests at one of its two boundaries, whose grains could part and slide, and then between perfect crystals as the clean one was. The guests are an ordered array, and not a random one. The dilute guest had no moment over 0.1 μB, so no cell has spin.", "tests": "On 15 ordered grain boundaries in 11 conductors, 25 Å of each crystal in the slab changed the resistance by at most 0.5%. Relaxing a region about 10 Å thicker around each of those boundaries changed its resistance by at most 2%. As a second code, SIESTA with TBtrans repeated 200 of our smaller ordered boundaries in PBEsol, on the same structures and by the same formula. Of those, 95 had a guest, and 183 were drawn at random. It gave no result on 2 more. Our DFT code's whole resistance differed from SIESTA's by a median 1.3%, and by at most 20%. In seven null tests, in which the guest was the host's own atom in a shaken supercell, the resistance came within 1.5% of the clean boundary's, and our margin for a real change is twice that. Without the refined run, what the guests add in the main method moved by a median 0.2% of the clean boundary's resistance, and by at most 3%, in 51 cells of 19 cases. A null test at copper's coherent twin was then 3.6% off, so without that run the margin is 7% at a boundary that reflects under a tenth.", "lab_check": "We found no usable measurement of what a known amount of an impurity adds to a boundary's resistance. On elemental metals' clean boundaries this method missed its lab check, as in earlier studies, since real polycrystals resisted up to several times as much.", "the_dilute_site": {"about": "In r²SCAN, PBEsol and RPBE, on r²SCAN's structures, scaled to each method's lattice, at a fixed length and at 0 K. A negative energy favours the boundary over the guest's lowest such site in the bulk. In 20 tests, twice the area moved such an energy by about 0.04 eV on average (3 to 6% of the mean size), and by 0.2 eV at most. The lab check above isn't of these energies.", "sort": "an added atom", "distance_from_the_boundary's_plane_A": 3.77, "segregation_energy_eV": {"r²SCAN": -0.09, "PBEsol": -0.11, "RPBE": -0.1}}, "by_coverage": [{"guests_per_nm2": 0.88, "guests'_spacing_along_their_rows_and_between_those_A": [11.2, 10.1], "doubts": ["Some of these results are doubtful; see the notes after them."], "results": {"r²SCAN": {"specific_resistance_fOhm_m2": 0.993, "conductance_per_fOhm_m2": 0.3805, "perfect_crystal's_ballistic_conductance_per_fOhm_m2": 0.612, "percent_of_channels_reflected": 37.8, "program's_estimate_of_the_k_sum's_error_in_the_conductance_percent": 0.6}, "PBEsol": {"specific_resistance_fOhm_m2": 0.952, "conductance_per_fOhm_m2": 0.3864, "perfect_crystal's_ballistic_conductance_per_fOhm_m2": 0.611, "percent_of_channels_reflected": 36.8, "program's_estimate_of_the_k_sum's_error_in_the_conductance_percent": 0.7}, "LAK": {"specific_resistance_fOhm_m2": 0.982, "conductance_per_fOhm_m2": 0.3836, "perfect_crystal's_ballistic_conductance_per_fOhm_m2": 0.616, "percent_of_channels_reflected": 37.7, "program's_estimate_of_the_k_sum's_error_in_the_conductance_percent": 0.7}}, "clean_boundary's_specific_resistance_fOhm_m2": {"r²SCAN": 0.827, "PBEsol": 0.783, "LAK": 0.814}, "added_resistance_fOhm_m2": {"r²SCAN": 0.167, "PBEsol": 0.169, "LAK": 0.168}, "added_as_percent_of_the_clean": {"r²SCAN": 20, "PBEsol": 22, "LAK": 21}, "agreement": "All 3 methods with a value have it raise the resistance, by 20% to 22%.", "in_r²SCAN": {"guest's_neighbours_within_1.25_times_its_shortest_bonds_A": {"Si": [2.01, 2.02, 2.03, 2.04], "Ti": [2.48]}, "widening_over_the_clean_boundary_A": 0.03, "grains'_slide_from_the_start_A": 0.01, "largest_change_in_a_distance_under_3.5_A_from_the_start_A": 0.01, "guest's_Bader_charge_e": -2.29}, "notes_on_the_results": {"doubts": ["In r²SCAN and PBEsol and LAK this cell or the clean one lacks the second, refined self-consistent run, so their difference is less sure."]}}, {"guests_per_nm2": 3.53, "guests'_spacing_along_their_rows_and_between_those_A": [4.8, 5.9], "doubts": ["Some of these results are doubtful; see the notes after them."], "results": {"r²SCAN": {"specific_resistance_fOhm_m2": 1.94, "conductance_per_fOhm_m2": 0.2793, "perfect_crystal's_ballistic_conductance_per_fOhm_m2": 0.612, "percent_of_channels_reflected": 54.3, "program's_estimate_of_the_k_sum's_error_in_the_conductance_percent": 0.7}, "PBEsol": {"specific_resistance_fOhm_m2": 1.91, "conductance_per_fOhm_m2": 0.2823, "perfect_crystal's_ballistic_conductance_per_fOhm_m2": 0.611, "percent_of_channels_reflected": 53.8, "program's_estimate_of_the_k_sum's_error_in_the_conductance_percent": 0.7}, "LAK": {"specific_resistance_fOhm_m2": 1.94, "conductance_per_fOhm_m2": 0.2807, "perfect_crystal's_ballistic_conductance_per_fOhm_m2": 0.615, "percent_of_channels_reflected": 54.4, "program's_estimate_of_the_k_sum's_error_in_the_conductance_percent": 0.7}}, "clean_boundary's_specific_resistance_fOhm_m2": {"r²SCAN": 0.827, "PBEsol": 0.783, "LAK": 0.814}, "added_resistance_fOhm_m2": {"r²SCAN": 1.12, "PBEsol": 1.12, "LAK": 1.12}, "added_as_percent_of_the_clean": {"r²SCAN": 135, "PBEsol": 143, "LAK": 138}, "agreement": "All 3 methods with a value have it raise the resistance, by 135% to 143%.", "in_r²SCAN": {"guest's_neighbours_within_1.25_times_its_shortest_bonds_A": {"Si": [1.99, 2.0, 2.03, 2.05], "Ti": [2.47]}, "widening_over_the_clean_boundary_A": 0.13, "grains'_slide_from_the_start_A": 0.24, "largest_change_in_a_distance_under_3.5_A_from_the_start_A": 0.31, "guest's_Bader_charge_e": -2.39}, "notes_on_the_results": {"doubts": ["In r²SCAN and PBEsol and LAK this cell or the clean one lacks the second, refined self-consistent run, so their difference is less sure."]}}], "the_boundary": {"about": "In r²SCAN, for the clean boundary in the periodic bicrystal. A bond joins unlike atoms within 3.47 Å. An atom is disturbed if its neighbours lie, as a root mean square, over a tenth of the shortest bond from their places in either grain.", "lattice_constants_A": [4.779, 8.228, 8.521], "energy_J_m2": 0.273, "excess_volume_A3_per_A2": 0.12, "repeat's_area_A2": 28.3, "the_boundary's_plane_is": "a mirror", "disturbed_atoms_per_nm2": 35.3, "net_bonds_missing_per_nm2": 0.0, "shortest_distances_A": {"bicrystal": {"Si–Si": 2.31, "Si–Ti": 2.48, "Ti–Ti": 3.18}, "bulk": {"Si–Si": 2.52, "Si–Ti": 2.55, "Ti–Ti": 3.19}}}, "structure_at_3.53_guests_per_nm2": {"guest's_place_among_the_atoms_between_counted_from_0": 26, "repeat_in_the_plane_A": [[4.7789, 0.0, 0.0], [0.0, 5.9227, 0.0]], "lower_crystal": {"fills_the_heights_below_A": 2.553, "vectors_A": [[-4.7789, 0.0, 0.0], [0.0, -5.9227, 0.0], [2.3894, 2.8576, 2.9596]], "atoms_A": [["Ti", 4.176, 1.535, 5.993], ["Ti", 2.981, 1.639, 3.033], ["Si", 1.786, 0.814, -0.888], ["Si", 1.786, 2.672, 1.036], ["Si", 2.981, -0.29, 1.036], ["Si", 2.981, 3.568, 5.031]]}, "atoms_between_A": [["Ti", 1.787, 4.599, 3.035], ["Ti", 2.983, 1.638, 3.035], ["Si", 4.177, 5.529, 4.0], ["Si", 0.594, 2.567, 3.999], ["Si", 2.986, 3.565, 5.032], ["Si", 1.787, 0.605, 5.033], ["Ti", 4.181, 1.534, 5.997], ["Ti", 0.594, 4.496, 5.996], ["Si", 2.987, 5.419, 6.953], ["Si", 1.79, 2.459, 6.954], ["Si", 4.186, 3.467, 7.988], ["Si", 0.592, 0.503, 7.988], ["Ti", 1.777, 4.401, 8.952], ["Ti", 3.0, 1.441, 8.954], ["Si", 4.171, 5.319, 9.965], ["Si", 0.601, 2.366, 9.97], ["Si", 1.767, 0.369, 10.823], ["Si", 3.008, 3.331, 10.823], ["Ti", 4.146, 1.281, 11.948], ["Ti", 0.629, 4.27, 11.966], ["Si", 3.033, 3.36, 13.125], ["Si", 1.841, 0.317, 13.143], ["Si", 0.718, 2.359, 13.731], ["Si", 4.185, 5.359, 13.967], ["Ti", 1.769, 4.391, 15.054], ["Ti", 3.004, 1.549, 15.069], ["B", 0.615, 2.317, 15.73], ["Si", 0.482, 0.353, 16.023], ["Si", 4.061, 3.795, 16.114], ["Si", 2.898, 5.665, 17.133], ["Si", 1.917, 2.716, 17.264], ["Ti", 0.607, 4.775, 18.127], ["Ti", 4.239, 1.79, 17.987], ["Si", 3.069, 3.867, 19.09], ["Si", 1.807, 0.885, 19.05], ["Si", 4.205, 5.835, 20.093], ["Si", 0.6, 2.831, 20.091]], "upper_crystal": {"fills_the_heights_above_A": 20.564, "vectors_A": [[4.7789, 0.0, 0.0], [0.0, 5.9227, 0.0], [-2.3894, -2.8576, 2.9596]], "atoms_A": [["Ti", 0.607, 4.778, 18.085], ["Ti", 1.802, 4.675, 15.126], ["Si", 2.996, 5.5, 11.204], ["Si", 2.996, 3.642, 13.128], ["Si", 1.802, 6.604, 13.128], ["Si", 1.802, 2.746, 17.124]]}}, "run_times": ["r²SCAN relaxation between two leads, in our DFT code (66 atoms): 9 s on one H200.", "r²SCAN relaxation of a bicrystal and its third vector, in our DFT code (193 atoms): 192 s on 32 vCPUs (Intel Xeon).", "r²SCAN relaxation of a bicrystal and its third vector, in our DFT code (192 atoms): 12 s on one H200.", "r²SCAN relaxation between two leads, in our DFT code, 2 runs (65 to 265 atoms): 46 to 492 s each on 32 vCPUs (AMD EPYC, Intel Xeon).", "r²SCAN transmission in our DFT code (393 atoms): 570 s on one H100.", "PBEsol transmission in our DFT code (393 atoms): 602 s on one H100.", "LAK transmission in our DFT code (393 atoms): 911 s on one H100.", "r²SCAN transmission in our DFT code, 2 runs (97 to 98 atoms): 608 to 1,299 s each on 32 vCPUs (AMD EPYC, Intel Xeon).", "PBEsol transmission in our DFT code, 2 runs (97 to 98 atoms): 476 to 1,952 s each on 32 vCPUs (Intel Xeon).", "LAK transmission in our DFT code, 2 runs (97 to 98 atoms): 1,517 to 3,195 s each on 32 vCPUs (Intel Xeon).", "r²SCAN relaxation of a bicrystal and its third vector, in our DFT code, 2 runs (48 to 49 atoms): 20 to 46 s each on 16 vCPUs (AMD EPYC)."]}